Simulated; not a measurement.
{"formula": "SrZnIn4", "space_group": "Cmcm", "property": "plasma frequency and Fermi velocity", "method": {"name": "r²SCAN", "program": "The DFT code and BoltzTraP2 26.3.1", "known_error": "In our tests on 28 metals, its plasma frequencies missed the measured ones by 13% in the median and were mostly too high, most of all in the magnets Fe and FeSn, at 1.7 and 2.6 times the measured."}, "notes": ["BoltzTraP2 interpolated the bands from 11120 irreducible k-points. The sums over the Fermi surface are at 300 K, without spin–orbit coupling. The plasma frequency is Drude's, unscreened. All electrons are taken to have one mean free path λ, which isn't calculated. Correlations that make electrons heavier are left out."], "values": {"plasma_frequency_eV": 4.97, "rms_fermi_velocity_1e5_m_per_s": 8.18, "resistivity_times_mean_free_path_1e-16_ohm_m2": 17.5, "lowest_plasma_frequency_eV": 4.49, "highest_plasma_frequency_eV": 5.42, "resistivity_times_mean_free_path_along_best_axis_1e-16_ohm_m2": 15.5, "resistivity_times_mean_free_path_along_worst_axis_1e-16_ohm_m2": 20.6}, "structure": {"cell": {"a": 4.594, "b": 17.826, "c": 7.532}, "sites": [["Sr", "4c", 0, 0.3811, 0.25], ["Zn", "4c", 0, 0.7296, 0.25], ["In", "4a", 0, 0, 0], ["In", "4c", 0, 0.5706, 0.25], ["In", "8f", 0, 0.1805, 0.0513]], "relaxed_in": "r²SCAN", "starting_structure": "a calculated one from the Alexandria database"}, "ground_state": {"method": "r²SCAN", "program": "dft", "energy_above_hull_meV_per_atom": 43, "magnetic_order": "none"}, "notes_on_the_results": {"notes": ["The plasma frequency is 5.42 eV along a, 4.96 along c and 4.49 along b, with a root mean square of 4.97. On their own k-mesh, these sums have 0.36 states per eV and atom at the Fermi level.", "The resistivity times λ is 15.5 × 10⁻¹⁶ Ω m² along a, 17.0 along c and 20.6 along b, with a harmonic mean of 17.5.", "The remaining notes are on the crystal's structure and ground state.", "The crystal's relaxation began in space group P2_1/m with 12 atoms in the primitive cell, and ended within 0.03 Å of the higher symmetry of space group Cmcm."]}, "run_times": {"this_property": ["r²SCAN single point with band energies, 17 runs (12 atoms, 162 k-points): from 16 s (bands at 78 k-points) to 86 s (bands at 2,012 k-points) on 16 vCPUs (AMD EPYC), summing to 15 min.", "BoltzTraP2, band interpolation and Boltzmann transport, 4 runs (12 atoms): from 6 s (7 bands, 78 irreducible k-points) to 19 s (8 bands, 1,450 irreducible k-points) on 4 vCPUs (AMD EPYC), summing to 39 s.", "BoltzTraP2, band interpolation and Boltzmann transport, 2 runs (12 atoms, 8 bands): 54 s (4,025 irreducible k-points) and 7.6 min (11,120 irreducible k-points) on 32 vCPUs (AMD EPYC).", "Together these used 8.4 vCPU-hours."]}}